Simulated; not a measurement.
{"formula": "LaAsO3", "space_group": "P2_1/c", "property": "elastic stiffness", "method": {"name": "r²SCAN, from the stresses under strains of about 1% with the atoms relaxed, at 0 K", "program": "dft", "known_error": "In our tests of r²SCAN on semiconductors and insulators without moments, the bulk modulus was typically 6% from the measured one (167 crystals), and the shear modulus 4%, mostly too high (57)."}, "notes": ["The constants are the independent ones, in Voigt's notation, with x along a and y in the plane of a and b.", "The first three moduli are a polycrystal's, as Hill's means of Reuss's and Voigt's bounds, and they give the sound speeds and the Debye temperature. The hydrostatic bulk modulus is a single crystal's, in the limit of zero pressure. The minimum conductivity is Cahill's estimate of what vibrations alone would carry in the same solid fully disordered, at high temperature, and isn't the crystal's.", "An elastically stable crystal can still have unstable vibrations.", "The remaining notes are on the crystal's structure and ground state.", "The gap in r²SCAN is typically 20 to 30% too narrow, by our tests."], "values": {"bulk_modulus_GPa": 81.6, "shear_modulus_GPa": 40.5, "young_modulus_GPa": 104, "poisson_ratio": 0.29, "elastically_stable": true, "elastic_constants_GPa": {"C11": 120, "C12": 46.6, "C13": 46.0, "C22": 210, "C23": 49.6, "C33": 166, "C44": 40.0, "C55": 30.8, "C66": 33.4, "C15": -16.5, "C25": -16.4, "C35": -6.5, "C46": -13.6}, "density_g_per_cm3": 5.74, "hydrostatic_bulk_modulus_GPa": 76.4, "bulk_modulus_bounds_GPa": [76.4, 86.7], "shear_modulus_bounds_GPa": [36.6, 44.4], "universal_anisotropy_index": 1.2, "bulk_over_shear_modulus": 2.01, "young_moduli_along_x_y_z_GPa": [96.9, 181, 143], "linear_compressibilities_along_x_y_z_per_TPa": [6.63, 2.92, 3.53], "longitudinal_sound_speed_km_per_s": 4.86, "transverse_sound_speed_km_per_s": 2.66, "mean_sound_speed_km_per_s": 2.96, "debye_temperature_K": 357, "minimum_lattice_thermal_conductivity_W_per_m_K": 0.92}, "structure": {"cell": {"a": 6.48, "b": 7.035, "c": 8.512, "beta": 128.62}, "sites": [["La", "4e", 0.1473, 0.1443, 0.3708], ["As", "4e", 0.3687, 0.6701, 0.6146], ["O", "4e", 0.086, 0.6762, 0.9774], ["O", "4e", 0.2104, 0.0192, 0.9439], ["O", "4e", 0.3728, 0.6039, 0.816]], "relaxed_in": "r²SCAN", "starting_structure": "a calculated one from the Alexandria database"}, "ground_state": {"method": "r²SCAN", "program": "dft", "energy_above_hull_meV_per_atom": 0, "magnetic_order": "none"}, "run_times": {"this_property": ["r²SCAN relaxation in a fixed cell for the elastic constants, 9 runs (20 atoms, 60 k-points): from 14 s (5 steps) to 27 s (6 steps) on 16 vCPUs (AMD EPYC), summing to 3.1 min."]}}